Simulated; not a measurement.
{"formula": "Bi2Cu5B4O14", "space_group": "P-1", "property": "magnetic ordering temperature, exchange couplings and magnons", "method": {"name": "r²SCAN+U (U = 3 eV on Cu) fit to collinear orders' energies, with a classical Monte Carlo", "program": "The DFT code and UppASD 6.0.2", "known_error": "Our tests had too few crystals with such spins to give its error."}, "notes": ["These values belong to the calculated collinear order, which may well not be the real one, and another order would have others.", "The couplings are from the energies of collinear orders, with the relaxed crystal held. 48 runs were made, in cells of up to 50 atoms. The k-meshes have 16 to 42 points.", "In a ferrimagnet the Curie–Weiss temperature describes only the susceptibility far above the transition, and says little about the transition itself.", "Without a U, this fit gave KCuF₃ five times its measured temperature, so with spins on Cu its temperatures may be far too high.", "The Curie–Weiss temperature is much rougher than an ordering temperature, and can have the wrong sign where couplings compete.", "A coupling's neighbours are the number of such pairs that an atom of its first site has, on average.", "With the same couplings, quantum spins S would have mean-field and Curie–Weiss temperatures (S + 1)/S times as large as these classical ones.", "With a U the couplings and magnons may still be too strong. Classical spins order too low, which can hide that in the temperature.", "An element's sites are numbered as they come in the structure.", "The values leave out spin–orbit coupling.", "The remaining notes are on the crystal's structure and ground state.", "In our tests on ten oxides and oxychlorides of divalent Cu, the gap in r²SCAN with a U missed measured ones by 0.4 eV on average, and was from 1.0 too narrow to 0.4 too wide.", "r²SCAN+U can choose the wrong magnetic order, or give one to a crystal that really has none.", "Where Cu is beyond divalent, the gap and the moments can be false: r²SCAN with a U gave both to LaCuO₃, whose films are paramagnetic metals (Wang et al., arXiv:2504.07369, 2025)."], "caution": "The crystal's structure or ground state is in some doubt; see the notes after the results.", "structure": {"cell": {"a": 3.502, "b": 9.113, "c": 10.142, "alpha": 68.22, "beta": 82.26, "gamma": 83.56}, "sites": [["Bi", "2i", 0.0105, 0.3553, 0.3264], ["Cu", "1a", 0, 0, 0], ["Cu", "1e", 0.5, 0.5, 0], ["Cu", "1f", 0.5, 0, 0.5], ["Cu", "2i", 0.4533, 0.8226, 0.8483], ["B", "2i", 0.0154, 0.8672, 0.3084], ["B", "2i", 0.3697, 0.7061, 0.1683], ["O", "2i", 0.0618, 0.1265, 0.5591], ["O", "2i", 0.0968, 0.0102, 0.8086], ["O", "2i", 0.1381, 0.3432, 0.1176], ["O", "2i", 0.2158, 0.7306, 0.2934], ["O", "2i", 0.3947, 0.8286, 0.0405], ["O", "2i", 0.446, 0.8029, 0.6652], ["O", "2i", 0.4905, 0.5543, 0.1776]], "relaxed_in": "r²SCAN+U (U = 3 eV on Cu)", "starting_structure": "a calculated one from the Materials Project"}, "values": {"curie_temperature_K": 15, "mean_field_temperature_K": 46, "curie_weiss_temperature_K": 11, "model_keeps_the_order": true, "magnon_bandwidth_meV": 49, "spin_wave_stiffness_meV_Å2": 103, "exchange_stiffness_pJ_per_m": 0.14, "mean_spins_with_what_they_induce_μB": {"Cu1": 1.0, "Cu2": 1.0, "Cu3": 1.0, "Cu4": 1.0}, "chief_couplings": [{"pair": "Cu2–Cu4", "distance_Å": 2.76, "neighbours": 2, "spins": "parallel", "J_meV": 5.1}, {"pair": "Cu2–Cu4", "distance_Å": 4.43, "neighbours": 2, "spins": "parallel", "J_meV": 2.35}, {"pair": "Cu2–Cu4", "distance_Å": 7.26, "neighbours": 2, "spins": "parallel", "J_meV": -0.16}, {"pair": "Cu1–Cu4", "distance_Å": 2.85, "neighbours": 2, "spins": "opposed", "J_meV": -1.06}, {"pair": "Cu1–Cu4", "distance_Å": 3.46, "neighbours": 2, "spins": "opposed", "J_meV": -0.12}, {"pair": "Cu1–Cu4", "distance_Å": 7.38, "neighbours": 2, "spins": "opposed", "J_meV": -0.08}, {"pair": "Cu3–Cu4", "distance_Å": 3.28, "neighbours": 2, "spins": "opposed", "J_meV": -1.37}, {"pair": "Cu3–Cu4", "distance_Å": 4.7, "neighbours": 2, "spins": "opposed", "J_meV": -0.7}, {"pair": "Cu3–Cu3", "distance_Å": 3.5, "neighbours": 2, "spins": "parallel", "J_meV": 0.19}, {"pair": "Cu4–Cu4", "distance_Å": 3.5, "neighbours": 2, "spins": "parallel", "J_meV": 0.15}, {"pair": "Cu4–Cu4", "distance_Å": 6.5, "neighbours": 1, "spins": "parallel", "J_meV": -0.53}, {"pair": "Cu1–Cu2", "distance_Å": 4.69, "neighbours": 2, "spins": "opposed", "J_meV": 0.28}, {"pair": "Cu1–Cu3", "distance_Å": 5.14, "neighbours": 2, "spins": "parallel", "J_meV": 0.34}, {"pair": "Cu2–Cu3", "distance_Å": 5.42, "neighbours": 2, "spins": "opposed", "J_meV": 0.19}, {"pair": "Cu2–Cu3", "distance_Å": 6.36, "neighbours": 2, "spins": "opposed", "J_meV": -1.34}]}, "ground_state": {"method": "r²SCAN+U", "program": "dft", "energy_above_hull_meV_per_atom": 13, "magnetic_order": "ferrimagnetic", "kind_of_order_is_decided_in_this_method": false}, "notes_on_the_results": {"notes": ["They are fitted to E = −Σ J e·e over pairs of unit vectors, so a positive J favours parallel spins. There are 27 couplings, out to 7.4 Å, which take in those of longer bonds. Of the couplings, 12 are too small to tell from none, and taken as none. The fit has no separate term for 14 bonds within that reach, the shortest at 4.49 Å, so their couplings are either missing or taken in by others. The fit misses the energies by 0.07 meV per spin, where those energies span 8.5 meV per spin.", "All of one atom's couplings add up to: Cu1 +2.64, Cu2 +16.3, Cu3 +7.50, Cu4 +10.4 meV. In such a sum each counts as positive where it favours this order. In the model, parallel spins lie 3.4 meV per spin above this order, with the structure held.", "In the model this order is stable against every small turn, so no spiral, canting or other order lies lower.", "The magnons are from linear spin-wave theory without anisotropy. Their stiffness is the geometric mean of three principal values that run from 32 to 420 meV Å².", "The remaining notes are on the crystal's structure and ground state.", "The magnetic order is undecided, since the lowest states are too close to rank with confidence."]}, "run_times": {"this_property": ["r²SCAN+U single point, 48 runs (spin-polarised): from 13 s (25 atoms, 42 k-points) to 49 s (50 atoms, 24 k-points) on 16 vCPUs (AMD EPYC), summing to 21 min.", "UppASD, classical Heisenberg Monte Carlo temperature scan with the model's ground state and spin waves (5 spins and 28 couplings per cell, supercells of some thousands of spins): 47 s on 16 vCPUs (AMD EPYC).", "Together these used 5.9 vCPU-hours."]}}